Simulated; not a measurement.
{"formula": "YNi4Au", "space_group": "F-43m", "property": "magnetic moments under pressure", "method": {"name": "r²SCAN, from cells of slightly less and more volume with the shape and atoms relaxed, at 0 K", "program": "dft", "known_error": "In our tests of r²SCAN on three strongly magnetic metals, the net moment's fall with pressure was within 12% of the measured one in two of them, but three times too small in YFe₂, and in 29 crystals whose d ln m/d ln V was 1 or more, another meta-GGA found no magnetic order in half, and typically differed by a factor of two in the rest."}, "notes": ["The values leave out spin–orbit coupling."], "caution": "The crystal's structure or ground state is in some doubt; see the notes after the results.", "structure": {"cell": {"a": 6.924}, "sites": [["Y", "4a", 0, 0, 0], ["Ni", "16e", 0.624, 0.624, 0.624], ["Au", "4c", 0.25, 0.25, 0.25]], "relaxed_in": "r²SCAN", "starting_structure": "a calculated one, made by putting other elements into a structure from the Materials Project or the Crystallography Open Database and relaxing it with the learned potential PET-OMat"}, "values": {"log_moment_slope_with_log_volume": 1.68, "hydrostatic_bulk_modulus_GPa": 159}, "ground_state": {"method": "r²SCAN", "program": "dft", "energy_above_hull_meV_per_atom": 32, "magnetic_order": "ferromagnetic"}, "notes_on_the_results": {"notes": ["With 2% less and more volume (steps of 0.02 in ln V), and the shape and atoms relaxed, in the same magnetic order, the pressure changes by +3.33 and −3.03 GPa, which is a bulk modulus of 159 GPa.", "The integral of the spin density's size, which is 0.34 μB per atom, changes by −3.68% when squeezed and by +3.05% when stretched, so d ln m/d ln V is 1.68. The net moment changes by −0.041 and +0.030 μB per formula unit.", "The remaining notes are on the crystal's structure and ground state.", "DFT often gives a metal weak moments that the real one lacks, so this one's may not be real."]}, "run_times": {"this_property": ["r²SCAN relaxation in a fixed cell, 3 runs (6 atoms, 10×10×10 k-mesh, spin-polarised): from 5 s (1 step) to 16 s (3 steps) on 16 vCPUs, summing to 28 s."]}}